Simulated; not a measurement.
{"formula": "Ba3RhC4", "space_group": "C2/m", "property": "optical response and colour of a metal", "method": {"name": "r²SCAN", "program": "dft", "known_error": "In our tests on 21 metals, its reflectance near 633 nm missed the measured one by 4 percentage points in the median, but by 19 to 28 in copper, TiN and AuAl₂, and in an earlier test by 38 in VN."}, "notes": ["The spectrum is that of independent particles, without local fields or spin–orbit coupling. The free electrons' damping isn't calculated, but taken as 0.1 eV. The transitions between bands are smeared by 0.1 eV, and their lifetimes, which would smooth peaks and dips, are left out.", "A reflectance is a flat surface's at normal incidence, and the colour is that of its mirror reflection in daylight. They and ε are means over polarisations. The film is free-standing and has that mean ε, and the sunlight is AM1.5G. The sphere is far smaller than the wavelength, and a value for a range is a mean over photon energy.", "The lowest plasmon is taken as the first energy at which ε₁ rises through zero with an ε₂ under 2, or under 5 if that zero is sharp. The strongest peak of energy loss can lie far higher."], "structure": {"cell": {"a": 17.354, "b": 4.132, "c": 4.937, "beta": 99.87}, "sites": [["Ba", "2a", 0, 0, 0], ["Ba", "4i", 0.1702, 0, 0.7101], ["Rh", "2d", 0, 0.5, 0.5], ["C", "4i", 0.3417, 0, 0.776], ["C", "4i", 0.4033, 0, 0.6631]], "relaxed_in": "r²SCAN", "starting_structure": "a calculated one from the Open Quantum Materials Database"}, "values": {"unscreened_plasma_energy_of_free_electrons_eV": 2.42, "least_unscreened_plasma_energy_over_polarisations_eV": 1.89, "polarisation_of_plasmon_and_onset": "in the direction in which the crystal conducts best", "lowest_plasmon_eV": 0.91, "interband_onset_eV": null, "width_of_clear_window_above_plasmon_eV": 0.0, "reflectance_percent": {"450 nm": 31, "550 nm": 35, "633 nm": 35, "650 nm": 34}, "permittivity_at_633_nm": {"ε1": 7.8, "ε2": 9.5}, "interband_ε2": {"0.5 eV": 5.3, "0.75 eV": 1.3, "1 eV": 1.9, "1.25 eV": 4.2, "1.5 eV": 6.3, "2 eV": 10, "3 eV": 4.7, "5 eV": 4.5}, "colour_CIELAB": {"L*": 66, "a*": -2, "b*": 5, "C*": 6}, "sunlight_absorbed_by_an_opaque_piece_percent": 67, "daylight_through_a_10_nm_film_percent": 40, "width_of_hyperbolic_range_eV": 0.02, "absorption_of_a_small_sphere_in_water_um2_per_um3": {"400 to 700 nm": 20, "700 to 1350 nm": 5.3}, "mean_interband_ε2_from_800_to_2500_nm": 3.3}, "ground_state": {"method": "r²SCAN", "program": "dft", "energy_above_hull_meV_per_atom": 0, "magnetic_order": "none"}, "notes_on_the_results": {"notes": ["The free electrons' plasma energy is 2.42 eV (2.7 along b, 2.6 at 31° from a and 1.9 at 41° from c). The plasmon is given for light polarised in the direction in which the crystal conducts best. With the transitions between bands, the lowest plasmon lies at 0.91 eV, where that polarisation's ε₁ rises through zero and ε₂, with the free electrons' part, is 2.1. With such a loss a zero counts only if its width is under a fifth of its energy, and this one's width is 0.17 eV, which depends on the assumed damping.", "Up to 8 eV, the mean ε₂ of the transitions between bands has local peaks of 11 at 2.2 eV and 4.9 at 5.2 eV. For light polarised in the direction in which the crystal conducts best, the ε₂ of the transitions between bands is already over 1 at 0.3 eV, the lowest energy that is looked at, so no onset is given. It is over 1 at the plasmon, so no clear window, in which it would stay under 1, opens there.", "At 633 nm, by axis, ε is 3.9 + 6.8i along b, 5.1 + 7.6i at 38° from c and 14 + 14i at 28° from a. Depending on the polarisation, the reflectance runs from 29 to 44%, a contrast of 14 points by the unrounded values.", "Between 0.5 and 5 eV, a small sphere of it in water absorbs with its most prominent peak at 0.78 eV, where its cross-section for each volume is 20 μm² per μm³ and ε is −3.9 + 2.5i for the polarisation that absorbs most. By 5 eV that cross-section has risen further, to 33. The sphere's plasmon needs ε₁ near −3.5 and a small ε₂.", "From 2.35 eV to 3.83 eV, ε₁ is negative for one polarisation and positive for another, and that is the widest of several such stretches. But to count as hyperbolic it has to be larger in size than ε₂ in both, and no such range is 0.05 eV wide. Within that stretch it comes nearest at 2.72 eV, where ε is −4.4 + 9.1i at 24° from a and 2.3 + 4.0i along b."]}, "run_times": {"this_property": ["r²SCAN single point with independent-particle optics (8 atoms, 336 k-points, 168-point k-mesh for the optics, 103 bands, k·p interpolation between the k-points): 71 s on 4 vCPUs (AMD EPYC)."]}}